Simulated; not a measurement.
{"material": "amorphous Sb₄₃S₅₇", "family": "infrared chalcogenide glasses", "design": {"base": "S", "second": "Sb", "second_percent": 43, "third": null, "third_percent": 0, "fourth": null, "fourth_percent": 0}, "nominal_atomic_percent": {"S": 57.0, "Sb": 43.0}, "method": "A learned potential (a NEP) cooled 6 melts of about 100 atoms (starting temperature 1200 K) at 0.7 K/ps, under 0.3 GPa, and another, PET-MAD, annealed them. r²SCAN+rVV10 then relaxed each glass's atoms and volume at 0 K. The melts were cooled under a load, which was chosen to bring six trial glasses near their measured densities. So fast a quench leaves more disorder than a real glass has, and the composition may really crystallise or unmix. VASP then calculated the cells in r²SCAN+rVV10 at one k-point, without spin. A cell counts as relaxed if no force is over 0.15 eV/Å. A learned potential proposes how the ions follow a strain or a field, and directions in which it slides are pinned. That can leave one cell's modulus a fifth too high. The moduli are Voigt's averages, an upper bound. Neighbours are counted within 0.4 Å of the sum of their covalent radii but not across four-membered rings, and their means are over the atoms. The mean bond length averages each kind of bond's median. The formation energy is from the elements' crystals and molecules, whose runs had their own cutoff and k-meshes, with no correction. The electrons' responses are plain r²SCAN's. The spectrum is of independent electrons on a finer mesh, with the empty bands raised by HSE06's shift. Tauc's line is fitted where α is 100,000 to 400,000 per cm. The index is at 1550 nm, from that spectrum alone. The index leaves out the defects' absorption, below the Tauc gap or under 0.25 eV in r²SCAN. A nearly gapless cell's index can be a fifth from the others'.", "check_against_measurements": {"summary": "Against measurements on chalcogenide films and glasses, this method's mean error, and its root-mean-square error in a change, were: density 3% low and 4% (32 cases, and 1 with no value); Young's modulus 14% low and 20% (32 cases); index 7% high and 11% (18 cases); dielectric constant κ 4% high and 24% (8 cases, and 2 with no value); Tauc gap 22% low and 29% (27 cases). Over amorphous materials of all sorts, they were 1% high and 2% for 50 bond lengths, and 1% high and 13% for 53 coordination numbers. Between like materials the Tauc gap did no better than predicting no change. There were too few cases to judge dielectric constant κ. No formation energy or thermal conductivity was compared.", "properties": {"density": {"bar": "met", "least_change_taken_as_resolved": "10%"}, "Young's modulus": {"bar": "missed, with an error in a change of 20%, against a bar of 13% and 44% for predicting no change", "least_change_taken_as_resolved": "22%"}, "refractive index": {"bar": "missed, with an error in a change of 11%, against a bar of 3.5% and 22% for predicting no change", "least_change_taken_as_resolved": "13%"}, "mean bond length": {"bar": "missed, with an error in a change of 2.7% among films, against a bar of 2% and 22% for predicting no change", "least_change_taken_as_resolved": "4%"}, "mean coordination number": {"bar": "missed, with an error in a change of 13% (15% among films), against a bar of 10% and 69% for predicting no change", "least_change_taken_as_resolved": "17%"}}, "failed": {"Tauc gap, between like materials": "an error in a change of 29%, against a bar of 9% and 24% for predicting no change"}}, "remarks": ["Tauc's line is fitted to the cells' mean r²SCAN spectrum of independent electrons, raised by that much, where α is 100,000 to 400,000 cm⁻¹."], "density_g_per_cm3": {"mean": 4.193, "standard_error": 0.016, "cells": 6}, "youngs_modulus_gpa": {"mean": 19.643, "standard_error": 0.554, "cells": 6}, "refractive_index": {"mean": 2.933, "standard_error": 0.022, "cells": 4}, "static_dielectric_constant": {"mean": 19.806, "standard_error": 2.166, "cells": 4}, "tauc_gap_ev": {"mean": 1.532, "standard_error": 0.05, "cells": 4}, "mean_coordination": {"mean": 2.497, "standard_error": 0.024, "cells": 6}, "mean_bond_length_angstrom": {"mean": 2.521, "standard_error": 0.003, "cells": 6}, "formation_energy_ev_per_atom": {"mean": -0.19, "standard_error": 0.002, "cells": 6}, "reuss_lower_bound_on_youngs_modulus_gpa": 17.246, "neighbours": {"S": {"Sb": {"number": 2.061, "median_distance_angstrom": 2.494}}, "Sb": {"S": {"number": 2.733, "median_distance_angstrom": 2.494}, "Sb": {"number": 0.341, "median_distance_angstrom": 2.948}}}, "spectrum": {"note": "Near and below the gap it includes the defect states that so fast a quench leaves.", "photon_energy_ev": [0.5, 1.0, 1.5, 2.0, 2.5, 3.0, 3.5, 4.0, 4.5], "epsilon_2": [0.0, 0.152, 0.63, 2.271, 4.513, 7.462, 10.113, 11.375, 11.374]}, "notes_on_the_results": {"remarks": ["HSE06's highest filled and lowest empty levels at Γ, which may be a defect's, lie 1.01, 1.25, 1.58, 1.54 eV apart in the cells. It puts the six levels on each side of the gap 0.42 eV further apart, on average, than r²SCAN does.", "The cells' own indices are 2.999, 2.917, 2.909, 2.906, and those cells' mean density is 4.181 g/cm³."]}, "run_times": ["melt and quench on a learned NEP in LAMMPS, and an anneal on PET-MAD-S 1.6, 6 runs (98 to 102 atoms): 1,008 to 1,159 s each on 4 vCPUs (AMD EPYC).", "r²SCAN+rVV10 relaxation in VASP, 6 runs (98 to 102 atoms): 738 to 1,848 s each on 16 vCPUs (AMD EPYC, Intel Xeon).", "r²SCAN response to a field in VASP, 4 runs (98 to 102 atoms): 886 to 2,461 s each on 16 vCPUs (AMD EPYC).", "r²SCAN+rVV10 force constants in VASP, 4 runs (98 to 102 atoms): 440 to 758 s each on 16 vCPUs (AMD EPYC, Intel Xeon).", "r²SCAN+rVV10 elastic constants in VASP, 6 runs (98 to 102 atoms): 659 to 1,171 s each on 16 vCPUs (AMD EPYC, Intel Xeon).", "HSE06 levels in VASP, 4 runs (98 to 102 atoms): 141 to 190 s each on 16 vCPUs (AMD EPYC, Intel Xeon).", "r²SCAN optical spectrum in VASP, 4 runs (98 to 102 atoms): 268 to 616 s each on 16 vCPUs (AMD EPYC, Intel Xeon)."]}